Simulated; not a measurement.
{"material": "amorphous Al₂O₃ on GaN", "family": "amorphous insulators on GaN and silicon carbide", "design": {"channel": "GaN", "host": "Al", "guest": "Al", "share": 0.1, "nitrogen": 0}, "what": "one cell of amorphous Al₂O₃", "formula": "Al50O75", "method": "Quenched from the melt with the learned potential PET-MAD, which also gave the vibrations, and relaxed with its cell in r²SCAN (our DFT code). The gap with vibrations is from one snapshot, so its difference from the gap at rest is noisy. A gap is at Γ. It passes over one filled level for every 20 anions, and up to as many empty ones that are spread over fewer than ten atoms. Our DFT code is version 0.2.0, and VASP is version 6.6.1, in our patched build r10. PET-MAD gives forces in two ways, as the gradient of its energy and by a quicker direct prediction, which needn't agree with it. This cell was quenched with the gradient, and the glasses in the method's own check against measurements with the direct forces. The optical permittivity is from r²SCAN in VASP.", "check_against_measurements": {"summary": "Barriers for holes were compared with 18 photoemission values from three groups, mostly of simple oxides on GaN. A change of insulator within one group's values was 0.63 eV off, against 1.03 eV for predicting no change, but among the metal oxides alone it was hardly better than predicting no change. Barriers for electrons failed the same check (1.6 eV off, no better than no change), and oxynitrides, the interface's own dipole and the other properties are unchecked.", "properties": {"barrier for holes": {"bar": "missed, with an error in a change of 0.63 eV, where 0.5 was allowed and predicting no change gives 1.03", "least_change_taken_as_resolved": "0.65 eV"}}, "failed": {"barrier for electrons": "an error in a change of 1.63 eV, against a bar of 0.50 and 1.60 for predicting no change"}}, "known_limit": "Against 12 measured cases on GaN and SiC, ten of this method's conduction edges were within about 0.8 eV, as often high as low. MgO's was about 3 eV too low, and that of an oxide of Al and Ti 1.5 eV too high. So a change in the barrier for electrons between insulators was no better than predicting none.", "caveats": ["By our own rule, a cell is partly crystallised if its cations' strongest Bragg peak is over half a perfect crystal's. Glassy ones have 0.15 to 0.4 of it, and some lie between.", "The hybrid's gaps of these glasses can miss those of real films by about 2 eV either way. Silica's is 9.9 eV against a measured 8.9 (Afanas'ev and Stesmans, 2000), and MgO's barriers on GaN are 2.3 eV for holes and 0.1 for electrons, against a measured 1.2 and 2.8 (Supardan and colleagues, 2019)."], "quench_ps": 13.8, "partly_crystallised": false, "density_g_cm3": 2.837, "optical_permittivity_zz": 2.595, "gap_ev": {"r2scan": 4.263, "hse06": 5.323, "dielectric_dependent_pbe0": 7.431, "dielectric_dependent_pbe0_with_vibrations": 6.99}, "cations": {"Al": {"anions_around": 4.36, "median_bond_angstrom": 1.802}}, "largest_force_left_ev_angstrom": 0.022, "structure_from_learned_potential": {"lattice_angstrom": [[11.494, 0.0, 0.0], [0.0, 11.494, 0.0], [0.0, 0.0, 11.494]], "sites_fractional": [["O", 0.1565, 0.0751, 0.2755], ["O", 0.0544, 0.9798, 0.7519], ["O", 0.4668, 0.0519, 0.5607], ["O", 0.4984, 0.3084, 0.558], ["Al", 0.2905, 0.163, 0.2708], ["O", 0.3854, 0.1156, 0.157], ["Al", 0.2342, 0.309, 0.6829], ["O", 0.0961, 0.2233, 0.6803], ["Al", 0.6032, 0.2844, 0.6647], ["O", 0.5241, 0.5443, 0.5958], ["O", 0.7171, 0.5564, 0.1308], ["O", 0.3186, 0.4638, 0.6857], ["Al", 0.4062, 0.864, 0.7873], ["O", 0.0951, 0.8199, 0.8906], ["Al", 0.6932, 0.2312, 0.1204], ["O", 0.2036, 0.2593, 0.0632], ["Al", 0.3515, 0.6735, 0.4164], ["Al", 0.4081, 0.994, 0.4351], ["Al", 0.5806, 0.4857, 0.1018], ["Al", 0.1925, 0.6419, 0.1939], ["Al", 0.1514, 0.2111, 0.9227], ["Al", 0.9496, 0.2805, 0.6767], ["Al", 0.8231, 0.4476, 0.0986], ["Al", 0.2424, 0.4576, 0.9155], ["O", 0.3257, 0.6944, 0.5862], ["Al", 0.8417, 0.6561, 0.4256], ["Al", 0.8822, 0.8583, 0.3421], ["O", 0.9839, 0.6014, 0.4428], ["Al", 0.1079, 0.3826, 0.1282], ["O", 0.5064, 0.8518, 0.6687], ["O", 0.6027, 0.7313, 0.2233], ["Al", 0.3581, 0.26, 0.0764], ["O", 0.5147, 0.7284, 0.0201], ["O", 0.2769, 0.906, 0.7069], ["Al", 0.7458, 0.0844, 0.3285], ["O", 0.0079, 0.1979, 0.9541], ["Al", 0.5491, 0.6492, 0.8919], ["Al", 0.0796, 0.7192, 0.4346], ["O", 0.6413, 0.1397, 0.6858], ["O", 0.7384, 0.5472, 0.7769], ["O", 0.3427, 0.3072, 0.235], ["O", 0.9336, 0.3609, 0.4118], ["Al", 0.843, 0.9772, 0.0467], ["Al", 0.743, 0.7096, 0.1717], ["O", 0.392, 0.7412, 0.2779], ["O", 0.3471, 0.1956, 0.7035], ["O", 0.6765, 0.6987, 0.6232], ["O", 0.9659, 0.4249, 0.6437], ["O", 0.7865, 0.3311, 0.1954], ["O", 0.8888, 0.6214, 0.9522], ["O", 0.7955, 0.3718, 0.9681], ["Al", 0.5182, 0.0387, 0.1787], ["Al", 0.6833, 0.5354, 0.6194], ["O", 0.449, 0.6801, 0.7787], ["O", 0.3669, 0.409, 0.9941], ["O", 0.2323, 0.0818, 0.8825], ["O", 0.8474, 0.7968, 0.4866], ["O", 0.2057, 0.3309, 0.8361], ["O", 0.4628, 0.5294, 0.1879], ["Al", 0.8018, 0.6725, 0.8405], ["O", 0.7113, 0.1356, 0.4612], ["Al", 0.2115, 0.7333, 0.9638], ["Al", 0.3778, 0.1222, 0.8351], ["Al", 0.7457, 0.3939, 0.8069], ["O", 0.1133, 0.0323, 0.5174], ["Al", 0.8657, 0.2282, 0.9356], ["O", 0.5626, 0.9614, 0.0602], ["O", 0.0942, 0.6901, 0.0846], ["Al", 0.9258, 0.4689, 0.5086], ["O", 0.1129, 0.468, 0.9944], ["O", 0.1083, 0.7721, 0.5691], ["O", 0.9043, 0.1375, 0.6192], ["O", 0.0377, 0.8559, 0.354], ["O", 0.5962, 0.3334, 0.814], ["O", 0.6698, 0.7475, 0.8812], ["O", 0.9634, 0.9923, 0.1342], ["Al", 0.7595, 0.095, 0.5946], ["O", 0.7641, 0.9378, 0.3065], ["Al", 0.6266, 0.8386, 0.0079], ["Al", 0.9641, 0.8765, 0.8247], ["Al", 0.1444, 0.9672, 0.3911], ["Al", 0.0159, 0.1112, 0.2067], ["O", 0.3471, 0.1306, 0.406], ["O", 0.8474, 0.2737, 0.7914], ["O", 0.9636, 0.4822, 0.1402], ["Al", 0.4416, 0.6826, 0.1466], ["Al", 0.4043, 0.4364, 0.5508], ["O", 0.8452, 0.713, 0.2832], ["Al", 0.0095, 0.5792, 0.0271], ["O", 0.6367, 0.1321, 0.2219], ["O", 0.2042, 0.4863, 0.21], ["Al", 0.2409, 0.8335, 0.582], ["O", 0.4978, 0.9555, 0.315], ["O", 0.5594, 0.5105, 0.9507], ["O", 0.7166, 0.9494, 0.6326], ["Al", 0.5629, 0.9996, 0.6731], ["Al", 0.5251, 0.805, 0.3257], ["O", 0.2998, 0.6779, 0.0867], ["Al", 0.0483, 0.081, 0.6382], ["O", 0.3703, 0.5148, 0.4111], ["O", 0.8618, 0.9506, 0.9025], ["Al", 0.3878, 0.1964, 0.5486], ["O", 0.7805, 0.1374, 0.0305], ["O", 0.8739, 0.7738, 0.7442], ["Al", 0.9047, 0.292, 0.2895], ["O", 0.8882, 0.1395, 0.2966], ["Al", 0.3461, 0.4544, 0.269], ["O", 0.764, 0.8331, 0.0806], ["O", 0.4962, 0.7447, 0.4603], ["O", 0.5785, 0.331, 0.0787], ["Al", 0.3194, 0.6096, 0.7243], ["O", 0.2393, 0.6068, 0.8586], ["O", 0.308, 0.8455, 0.908], ["Al", 0.5205, 0.7085, 0.6104], ["Al", 0.5046, 0.3558, 0.9321], ["O", 0.7157, 0.3829, 0.6435], ["O", 0.781, 0.5399, 0.4959], ["O", 0.2843, 0.8981, 0.443], ["Al", 0.7788, 0.8117, 0.6248], ["O", 0.2856, 0.3184, 0.5338], ["O", 0.0313, 0.2687, 0.201], ["O", 0.1994, 0.6766, 0.3481], ["O", 0.4327, 0.2134, 0.9443], ["O", 0.4729, 0.0054, 0.8086], ["Al", 0.1874, 0.9366, 0.8333]]}, "structure_after_r2scan": {"lattice_angstrom": [[11.453, 0.007, -0.133], [0.007, 11.315, 0.293], [-0.133, 0.293, 11.522]], "sites_fractional": [["O", 0.1545, 0.0709, 0.2567], ["O", 0.0544, 0.9825, 0.7448], ["O", 0.4645, 0.0576, 0.5585], ["O", 0.4966, 0.3096, 0.5609], ["Al", 0.2843, 0.1672, 0.26], ["O", 0.3873, 0.1174, 0.1577], ["Al", 0.2311, 0.3068, 0.6873], ["O", 0.0962, 0.2241, 0.6702], ["Al", 0.605, 0.286, 0.6668], ["O", 0.525, 0.5416, 0.6067], ["O", 0.7126, 0.5562, 0.129], ["O", 0.3174, 0.4592, 0.6965], ["Al", 0.404, 0.8602, 0.7824], ["O", 0.0936, 0.8204, 0.8918], ["Al", 0.6978, 0.234, 0.1178], ["O", 0.2127, 0.2582, 0.0764], ["Al", 0.3507, 0.6771, 0.4174], ["Al", 0.4065, 0.0002, 0.4332], ["Al", 0.5774, 0.4823, 0.1018], ["Al", 0.1947, 0.6481, 0.1994], ["Al", 0.1553, 0.2007, 0.9446], ["Al", 0.9512, 0.2838, 0.672], ["Al", 0.8263, 0.4567, 0.0897], ["Al", 0.2351, 0.4528, 0.9127], ["O", 0.3255, 0.6926, 0.5865], ["Al", 0.8419, 0.6731, 0.4222], ["Al", 0.9008, 0.8763, 0.2766], ["O", 0.9809, 0.602, 0.4329], ["Al", 0.1128, 0.3889, 0.1405], ["O", 0.5016, 0.8527, 0.6645], ["O", 0.5997, 0.7321, 0.2244], ["Al", 0.3715, 0.2658, 0.0788], ["O", 0.5117, 0.7268, 0.0187], ["O", 0.2732, 0.9074, 0.7015], ["Al", 0.7485, 0.0773, 0.3232], ["O", 0.0141, 0.1722, 0.0066], ["Al", 0.5445, 0.6508, 0.8936], ["Al", 0.0767, 0.7204, 0.4336], ["O", 0.6443, 0.1391, 0.6826], ["O", 0.749, 0.5418, 0.7779], ["O", 0.355, 0.3105, 0.2348], ["O", 0.9192, 0.3524, 0.4185], ["Al", 0.834, 0.9736, 0.0441], ["Al", 0.7374, 0.7068, 0.1714], ["O", 0.392, 0.745, 0.2771], ["O", 0.344, 0.1915, 0.7069], ["O", 0.6745, 0.6991, 0.6319], ["O", 0.9664, 0.4315, 0.6387], ["O", 0.7895, 0.3341, 0.1913], ["O", 0.8772, 0.6069, 0.9661], ["O", 0.7984, 0.3618, 0.9717], ["Al", 0.5195, 0.0398, 0.1788], ["Al", 0.6883, 0.5376, 0.6208], ["O", 0.4422, 0.6812, 0.7811], ["O", 0.3679, 0.4104, 0.9852], ["O", 0.2316, 0.0763, 0.8903], ["O", 0.8513, 0.7985, 0.4963], ["O", 0.191, 0.3219, 0.843], ["O", 0.4655, 0.5288, 0.1889], ["Al", 0.7967, 0.6693, 0.8456], ["O", 0.7155, 0.1301, 0.4518], ["Al", 0.2128, 0.7314, 0.9635], ["Al", 0.3795, 0.1168, 0.841], ["Al", 0.7562, 0.3866, 0.809], ["O", 0.1039, 0.0358, 0.5044], ["Al", 0.8763, 0.2187, 0.9473], ["O", 0.5579, 0.962, 0.0618], ["O", 0.0931, 0.6937, 0.0869], ["Al", 0.9188, 0.4709, 0.5008], ["O", 0.1126, 0.468, 0.9994], ["O", 0.1081, 0.7674, 0.5679], ["O", 0.9006, 0.143, 0.6184], ["O", 0.041, 0.8566, 0.3461], ["O", 0.6033, 0.329, 0.8156], ["O", 0.6654, 0.7485, 0.8801], ["O", 0.9483, 0.9692, 0.1508], ["Al", 0.7583, 0.0946, 0.59], ["O", 0.763, 0.9304, 0.2993], ["Al", 0.6171, 0.8423, 0.0018], ["Al", 0.963, 0.8826, 0.8249], ["Al", 0.1421, 0.9714, 0.3829], ["Al", 0.0143, 0.1162, 0.1811], ["O", 0.3346, 0.1363, 0.4034], ["O", 0.8721, 0.2723, 0.8033], ["O", 0.9667, 0.4821, 0.147], ["Al", 0.4438, 0.6862, 0.1504], ["Al", 0.4032, 0.4388, 0.5578], ["O", 0.8511, 0.7203, 0.2716], ["Al", 0.011, 0.5812, 0.033], ["O", 0.6381, 0.1319, 0.2181], ["O", 0.2086, 0.4896, 0.2182], ["Al", 0.2387, 0.8335, 0.5792], ["O", 0.498, 0.959, 0.3189], ["O", 0.5635, 0.5084, 0.9478], ["O", 0.7148, 0.9479, 0.6353], ["Al", 0.5635, 0.9989, 0.6718], ["Al", 0.5274, 0.8061, 0.3277], ["O", 0.3002, 0.6808, 0.0899], ["Al", 0.046, 0.0845, 0.6251], ["O", 0.3752, 0.5174, 0.4145], ["O", 0.874, 0.9673, 0.904], ["Al", 0.3813, 0.1991, 0.5484], ["O", 0.78, 0.131, 0.0347], ["O", 0.8715, 0.7768, 0.7559], ["Al", 0.9074, 0.2905, 0.2913], ["O", 0.889, 0.1356, 0.2794], ["Al", 0.3528, 0.4547, 0.2758], ["O", 0.7578, 0.8318, 0.0717], ["O", 0.4961, 0.7433, 0.4622], ["O", 0.572, 0.3264, 0.0785], ["Al", 0.3141, 0.6082, 0.726], ["O", 0.2329, 0.6066, 0.8569], ["O", 0.3087, 0.8434, 0.9034], ["Al", 0.519, 0.7078, 0.6132], ["Al", 0.5065, 0.3566, 0.9255], ["O", 0.7238, 0.3796, 0.6463], ["O", 0.7766, 0.55, 0.4918], ["O", 0.2828, 0.9012, 0.4414], ["Al", 0.7811, 0.8103, 0.6248], ["O", 0.2824, 0.3254, 0.5382], ["O", 0.0405, 0.273, 0.2149], ["O", 0.1994, 0.6793, 0.3515], ["O", 0.4324, 0.2131, 0.943], ["O", 0.4756, 0.0001, 0.809], ["Al", 0.1874, 0.9356, 0.8283]]}, "run_times": ["r²SCAN and HSE06 on the channel's crystal in our DFT code (4 atoms): 11 s on 16 vCPUs (Intel Xeon).", "melt and quench of the insulator on the channel with PET-MAD, 10 runs (307 atoms): 891 to 2,521 s each on 16 vCPUs (AMD EPYC, Intel Xeon).", "r²SCAN relaxation of the stack in our DFT code, 10 runs (397 atoms): 236 to 641 s each on 16 vCPUs (AMD EPYC, Intel Xeon).", "melt, quench and vibrations of the glass with PET-MAD, on its energy's gradient, 6 runs (125 atoms): 4,815 to 4,886 s each on 4 vCPUs (AMD EPYC).", "r²SCAN relaxation of the glass in our DFT code, 6 runs (125 atoms): 53 to 286 s each on 16 vCPUs (AMD EPYC).", "levels of the glass in our DFT code, once with HSE06 and twice with dielectric-dependent PBE0, 6 runs (125 atoms): 140 to 307 s each on 16 vCPUs (AMD EPYC, Intel Xeon)."]}